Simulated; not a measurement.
{"series": "Loss of NCO from Si(NCO)Z3 as a radical, in the gas", "what_changes": "the ligand Z, which stays", "about": "These values are gathered from the members' own records, and the series may have further members that aren't given here. A pair of members is compared in the methods that have both. The methods disagree on it if two put it in opposite orders, each by more than any stated margin, and it's otherwise too close to tell if one is within that margin. Signs are counted likewise. A percentage is null where the mean size is within the margin. Agreement between methods doesn't show that they're right.", "quantities": [{"quantity": "the reaction's enthalpy at 298 K, in kJ/mol", "methods_and_checks": ["Single points, in Gaussian bases, on PBE0-D3(BJ) structures, with shared vibrational and spin–orbit terms. CCSD(T) is in a triple-zeta basis, with MP2's correction to quadruple zeta. A member may never have been made. The check that follows covers only the members that are marked as within it. On 36 measured main-group bond enthalpies (nearly all to H, halogens or alkyls, and none of them to Ga or In), ωB97M-V is off by a mean of 10 kJ/mol (3.1%), and passes the marks that were set beforehand."], "members": [{"member": "SiH3(NCO) (Z = H)", "ωB97M-V": 485.8, "PBE0-D3(BJ)": 472.4, "r²SCAN-D4": 461.4, "ωB97M(2)": 488.5, "CCSD(T)": 479.8}, {"member": "SiMe3(NCO) (Z = Me)", "ωB97M-V": 525.6, "PBE0-D3(BJ)": 507.8, "r²SCAN-D4": 498.7, "ωB97M(2)": 527.0, "CCSD(T)": 518.4}, {"member": "SiF3(NCO) (Z = F)", "ωB97M-V": 535.8, "PBE0-D3(BJ)": 519.9, "r²SCAN-D4": 511.9, "ωB97M(2)": 534.4, "CCSD(T)": 533.5}, {"member": "SiCl3(NCO) (Z = Cl)", "ωB97M-V": 496.1, "PBE0-D3(BJ)": 479.7, "r²SCAN-D4": 469.4, "ωB97M(2)": 500.9, "CCSD(T)": 493.8}, {"member": "Si(NCO)4 (Z = NCO, isocyanato)", "ωB97M-V": 521.1, "PBE0-D3(BJ)": 502.1, "r²SCAN-D4": 490.8, "ωB97M(2)": 523.2, "CCSD(T)": 517.1}, {"member": "Si(NCO)(NMe2)3 (Z = NMe2, dimethylamido)", "ωB97M-V": 536.5, "PBE0-D3(BJ)": 516.9, "r²SCAN-D4": 503.9, "ωB97M(2)": 536.7, "CCSD(T)": 530.2}, {"member": "Si(NCO)(OMe)3 (Z = OMe, methoxo)", "ωB97M-V": 541.1, "PBE0-D3(BJ)": 523.3, "r²SCAN-D4": 512.2, "ωB97M(2)": 540.4, "CCSD(T)": 536.8}], "agreement": {"margin": 4.0, "all methods": {"on_each_member's_sign": {"agree": 7, "disagree": 0}, "on_each_pair's_order": {"agree": 17, "disagree": 0, "too_close_to_tell": 4}}, "PBE0-D3(BJ) against ωB97M-V": {"on_each_member's_sign": {"agree": 7, "disagree": 0}, "on_each_pair's_order": {"agree": 19, "disagree": 0, "too_close_to_tell": 2}, "mean_difference": -17.1, "mean_absolute_difference_as_percent_of_the_mean_size": 3.3, "mean_absolute_difference_in_changes_between_members_as_percent_of_their_mean_size": 10.0}, "r²SCAN-D4 against ωB97M-V": {"on_each_member's_sign": {"agree": 7, "disagree": 0}, "on_each_pair's_order": {"agree": 19, "disagree": 0, "too_close_to_tell": 2}, "mean_difference": -27.7, "mean_absolute_difference_as_percent_of_the_mean_size": 5.3, "mean_absolute_difference_in_changes_between_members_as_percent_of_their_mean_size": 15.3}, "ωB97M(2) against ωB97M-V": {"on_each_member's_sign": {"agree": 7, "disagree": 0}, "on_each_pair's_order": {"agree": 18, "disagree": 0, "too_close_to_tell": 3}, "mean_difference": 1.3, "mean_absolute_difference_as_percent_of_the_mean_size": 0.4, "mean_absolute_difference_in_changes_between_members_as_percent_of_their_mean_size": 10.4}, "CCSD(T) against ωB97M-V": {"on_each_member's_sign": {"agree": 7, "disagree": 0}, "on_each_pair's_order": {"agree": 18, "disagree": 0, "too_close_to_tell": 3}, "mean_difference": -4.63, "mean_absolute_difference_as_percent_of_the_mean_size": 0.9, "mean_absolute_difference_in_changes_between_members_as_percent_of_their_mean_size": 9.4}}}, {"quantity": "the length of the bond that breaks, in Å", "methods_and_checks": ["Relaxed in PBE0-D3(BJ), in the DFT code. On 33 measured gas-phase bond lengths, PBE0-D3(BJ) is off by a mean of 0.009 Å (0.5%), and passes the marks that were set beforehand."], "members": [{"member": "SiH3(NCO) (Z = H)", "PBE0-D3(BJ)": 1.706}, {"member": "SiMe3(NCO) (Z = Me)", "PBE0-D3(BJ)": 1.729}, {"member": "SiF3(NCO) (Z = F)", "PBE0-D3(BJ)": 1.665}, {"member": "SiCl3(NCO) (Z = Cl)", "PBE0-D3(BJ)": 1.68}, {"member": "Si(NCO)4 (Z = NCO, isocyanato)", "PBE0-D3(BJ)": 1.684}, {"member": "Si(NCO)(NMe2)3 (Z = NMe2, dimethylamido)", "PBE0-D3(BJ)": 1.735}, {"member": "Si(NCO)(OMe)3 (Z = OMe, methoxo)", "PBE0-D3(BJ)": 1.714}]}]}